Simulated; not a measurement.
{"formula": "Sb2Se3", "space_group": "Pnma", "property": "a dopant's or impurity's charge states, levels and formation energy", "of": {"defect": "interstitial N"}, "series": ["Guests between the atoms in Sb2Se3 (Pnma)", "N between the atoms in different crystals"], "results": {"r²SCAN+rVV10": {"method": {"name": "r²SCAN+rVV10 supercell at one k-point, searched from several starting structures in PBEsol, corrected for its size, and set against HSE06's band edges, with the energies of the states that are stable or nearly so from a larger supercell of 120 atoms at four k-points", "program": "VASP 6.6.1 for the supercells and the alignment of the band edges, and our DFT code for the host's permittivities, gap in HSE06 and competing phases, with our own scripts for the search, the relaxations and the size correction", "known_error": "As it's run here, against 10 measured levels of interstitials (all in Si or Ge), this method was 0.08 eV off on average, or 7% of the gap (18% at worst), where guessing mid-gap is 27% off. Any that it didn't find in the gap (2) count as at its edge. That passed our mark. The tests of the method as it's run here weren't blind: the calculation, and our rules for which values count, were refined after results on those cases had been seen, though nothing was fitted to them. Formation energies were checked only for 8 interstitial 3d metals in Si, and were 0.43 eV (16%) from measured ones on average, and mostly too low.", "formation_energies": "They are VASP's, all raised by 0.15 eV, which is our DFT code's difference from it on single points at a charge of −1, each with its own elements. That is because VASP's PAW files here are lighter."}, "values": {"host_band_gap_in_HSE06_eV": 1.41, "stable_charges": [3, -1, -3], "further_charges_may_be_stable": true, "transition_levels": [{"charges": "+3/-1", "above_valence_band_eV": 0.37, "below_conduction_band_eV": 1.04}, {"charges": "-1/-3", "above_valence_band_eV": 1.0, "below_conduction_band_eV": 0.41}], "formation_energy_with_fermi_level_at_valence_band_top_eV": {"+3": 2.2, "+2": 2.67, "+1": 3.08, "0": 3.5, "-1": 3.67, "-2": 5.29, "-3": 5.68}, "formation_energy_with_fermi_level_in_mid_gap_eV": 2.96, "growth_for_these_energies": {"favours_the_defect": "most", "chemical_potentials_from_elements_at_0_K_eV": {"N": -1.03}, "in_equilibrium_with": ["N₂ gas at 1000 K and 1 bar"]}, "capture_of_a_carrier": {"check_of_the_relaxation_energy": {"method": "r²SCAN+rVV10 in VASP, on its own structures, corrected for each cell's size", "in_the_first_supercell_at_one_k_point_eV": 0.16, "in_120_atoms_with_four_k_points_eV": 0.25}, "doubt": "In r²SCAN+rVV10 a larger supercell with four k-points makes the relaxation energy 56% higher. Neither cell's value is known to be right. This capture's own is the first cell's, so it and the distance, Huang–Rhys factor, barrier and emission that go with it can't be trusted. The zero-phonon line doesn't depend on it.", "charge_before": 3, "captures": "electron", "zero_phonon_line_eV": 0.95, "relaxation_energy_eV": 0.16, "mean_phonon_energy_meV": 19, "huang_rhys_factor": null, "classical_barrier_to_nonradiative_capture_eV": null, "emission_peak_if_radiative_eV": null, "emission_width_at_300_K_eV": null}}, "bader_charges": {"method": "Bader's partition of r²SCAN+rVV10's density in our DFT code, on VASP's structures and spins, in units of e. They are usually much smaller than formal charges.", "by_the_cell's_charge": {"+3": {"guest": -1.05, "nearest_neighbours": [{"element": "Sb", "count": 1, "mean_charge": 1.37, "in_the_perfect_crystal": 1.01}, {"element": "Se", "count": 2, "mean_charge": 0.1, "in_the_perfect_crystal": -0.66}]}, "−1": {"guest": -1.32, "nearest_neighbours": [{"element": "Sb", "count": 1, "mean_charge": 1.2, "in_the_perfect_crystal": 1.0}, {"element": "Se", "count": 1, "mean_charge": -0.02, "in_the_perfect_crystal": -0.69}]}, "−3": {"guest": -1.56, "nearest_neighbours": [{"element": "Sb", "count": 3, "mean_charge": 1.21, "in_the_perfect_crystal": 1.01}]}}}, "second_code": {"method": "Our DFT code repeated the stable states in r²SCAN+rVV10 as single points on VASP's structures and spins, with its own PAW files and its own energies of the elements. It then searched each for a lower electronic state, with the spin free and the atoms held. The structures, the band edges, any change in a larger supercell and any hydrogen-like estimate are taken from the first calculation, so those aren't checked.", "levels_above_valence_band": {"(+3/−1)": {"VASP_eV": 0.37, "dft_eV": 0.38, "difference_as_percent_of_the_gap": 0.7}, "(−1/−3)": {"VASP_eV": 1.0, "dft_eV": 1.0, "difference_as_percent_of_the_gap": -0.1}}, "formation_energy_from_the_elements_in_mid_gap": {"VASP_eV": 1.78, "dft_eV": 1.93, "difference_as_percent": 8.6}, "search_by_charge": {"+3": "It found no state more than 0.05 eV lower.", "−1": "It found no state more than 0.05 eV lower.", "−3": "It found no state more than 0.05 eV lower."}}}, "HSE06": {"method": {"name": "HSE06 supercell at one k-point, with the atoms relaxed from where r²SCAN+rVV10 left them after a search in PBEsol, and corrected for its size, with r²SCAN+rVV10's changes of energy in a larger supercell of 120 atoms at four k-points", "program": "Our DFT code, after the semilocal runs in VASP 6.6.1, with our own scripts for the search, the relaxations and the size correction", "known_error": "As it's run here, against 9 measured levels of interstitials (all in Si or Ge), this method was 0.13 eV off on average, or 12% of the gap (28% at worst), where guessing mid-gap is 26% off. Any that it didn't find in the gap (2) count as at its edge. That missed our pass mark, since it lacked over a fifth of the levels. It gave no value for 1 more. The tests of the method as it's run here weren't blind: the calculation, and our rules for which values count, were refined after results on those cases had been seen, though nothing was fitted to them."}, "values": {"host_band_gap_eV": 1.44, "stable_charges": [3, 1, -1, -3], "further_charges_may_be_stable": true, "transition_levels": [{"charges": "+3/+1", "above_valence_band_eV": 0.33}, {"charges": "+1/-1", "above_valence_band_eV": 0.44, "below_conduction_band_eV": 1.01}, {"charges": "-1/-3", "above_valence_band_eV": 1.08, "below_conduction_band_eV": 0.37}]}}, "DD-RSH-CAM": {"method": {"name": "DD-RSH-CAM supercell at one k-point, with the atoms relaxed from where r²SCAN+rVV10 left them after a search in PBEsol, and corrected for its size, with r²SCAN+rVV10's changes of energy in a larger supercell of 120 atoms at four k-points", "program": "Our DFT code, after the semilocal runs in VASP 6.6.1, with our own scripts for the search, the relaxations and the size correction", "known_error": "As it's run here, against 9 measured levels of interstitials (all in Si or Ge), this method was 0.23 eV off on average, or 20% of the gap (54% at worst), and mostly too high, where guessing mid-gap is 26% off. Any that it didn't find in the gap (2) count as at its edge. That missed our pass mark, since it lacked over a fifth of the levels. It gave no value for 1 more. The tests of the method as it's run here weren't blind: the calculation, and our rules for which values count, were refined after results on those cases had been seen, though nothing was fitted to them."}, "values": {"host_band_gap_eV": 1.37, "stable_charges": [3, 1, -1, -3], "further_charges_may_be_stable": true, "transition_levels": [{"charges": "+3/+1", "above_valence_band_eV": 0.34, "below_conduction_band_eV": 1.04}, {"charges": "+1/-1", "above_valence_band_eV": 0.39, "below_conduction_band_eV": 0.99}, {"charges": "-1/-3", "above_valence_band_eV": 1.04, "below_conduction_band_eV": 0.33}]}}}, "formation_energy_from_the_elements_in_mid_gap": {"about": "The guest comes from its element at 0 K, and any atom that it replaces returns to its own, so no compound limits their chemical potentials. The Fermi level is in the middle of HSE06's gap, and each method has its own lowest charge there. The elements have r²SCAN's structures and magnetic orders in each method, but for weak moments and moves worth under 0.05 eV, and any change that r²SCAN found in a larger supercell is added in each. Unless it's noted otherwise, the r²SCAN and rev-vdW-DF2 values are VASP's, shifted by our DFT code's difference from it on single points in r²SCAN. The HSE06 value comes from the same code and supercells as its levels, with no dispersion forces. The rev-vdW-DF2 value comes from single points in VASP on r²SCAN's structures and spins, at each charge within 0.5 eV of the lowest in r²SCAN. HSE06's and rev-vdW-DF2's formation energies haven't been checked against measurements.", "r²SCAN+rVV10": {"program": "VASP, shifted towards our DFT code", "charge": -1, "energy_eV": 1.93}, "HSE06": {"program": "our DFT code", "charge": -1, "energy_eV": 2.33, "by_charge_with_fermi_level_at_valence_band_top_eV": {"+3": 1.52, "+1": 2.18, "−1": 3.05, "−3": 5.2}}, "rev-vdW-DF2": {"program": "VASP, shifted towards our DFT code", "charge": -1, "energy_eV": 1.84}, "agreement": {"on_the_sign": "they agree", "spread_eV": 0.49, "spread_as_percent_of_the_mean_size": 24}}, "explaining_quantities": {"about": "These are for the first supercell, and the charges that came out stable, except those whose energy is only an estimate. Each functional relaxes from the last one's structure, and stops once it's predicted to gain under 8 meV more (16 in r²SCAN, after its first step), so distances may be a few hundredths of an Å off its own minimum, or still the last one's. One k-point can split bonds that should be equal, by as much as 6% for a soft centre in a narrow gap, and so a splitting of that size doesn't show a real distortion. A guest's move off its site may be false too. Orbitals are Kohn–Sham ones at the supercell's one k-point, which misses the band edges, and count from that functional's own valence-band top with no correction for the cell's charge, so they aren't transition levels. The nearest atoms needn't all be bonded.", "host_band_edges_on_r²SCAN+rVV10's_structure_with_the_mean_potentials_aligned": {"r²SCAN+rVV10": {"valence_band_top_eV": 0.0, "conduction_band_bottom_eV": 1.09}, "HSE06": {"valence_band_top_eV": -0.2, "conduction_band_bottom_eV": 1.21}}, "host_static_permittivity_in_r²SCAN_principal_values": [12.8, 101.4, 108.6], "r²SCAN+rVV10": {"moments_and_shares": "within VASP's atomic spheres", "by_charge": {"+3": {"nearest_atoms_Å": {"Se": [1.86, 1.89, 3.31], "Sb": [2.23]}, "largest_move_of_a_host_atom_Å": 0.64, "the_cell's_moment_μB": 0, "highest_filled_orbital": {"eV": -0.13, "percent_on_the_guest": 1}, "lowest_empty_orbital": {"eV": 0.47, "percent_on_the_guest": 14}}, "-1": {"nearest_atoms_Å": {"Se": [1.88], "Sb": [2.14, 2.37, 2.39]}, "largest_move_of_a_host_atom_Å": 0.87, "the_cell's_moment_μB": 0, "highest_filled_orbital": {"eV": 0.08, "percent_on_the_guest": 8}, "lowest_empty_orbital": {"eV": 1.36, "percent_on_the_guest": 1}}, "-3": {"nearest_atoms_Å": {"Sb": [2.07, 2.07, 2.07], "Se": [3.09]}, "largest_move_of_a_host_atom_Å": 0.96, "the_cell's_moment_μB": 0, "highest_filled_orbital": {"eV": 0.0, "percent_on_the_guest": 10}, "lowest_empty_orbital": {"eV": 1.35, "percent_on_the_guest": 0}}}}, "HSE06": {"moments_and_shares": "Hirshfeld's and Voronoi's, in our DFT code", "by_charge": {"+3": {"nearest_atoms_Å": {"Se": [1.84, 1.86, 3.32], "Sb": [2.19]}, "largest_move_of_a_host_atom_Å": 0.7, "the_cell's_moment_μB": 0, "highest_filled_orbital": {"eV": -0.12, "percent_on_the_guest": 1}, "lowest_empty_orbital": {"eV": 0.84, "percent_on_the_guest": 10}}, "+1": {"nearest_atoms_Å": {"Se": [1.83, 1.87, 3.29], "Sb": [2.04]}, "largest_move_of_a_host_atom_Å": 0.89, "the_cell's_moment_μB": 0, "highest_filled_orbital": {"eV": -0.11, "percent_on_the_guest": 4}, "lowest_empty_orbital": {"eV": 1.72, "percent_on_the_guest": 3}}, "-1": {"nearest_atoms_Å": {"Se": [1.87], "Sb": [2.12, 2.34, 2.37]}, "largest_move_of_a_host_atom_Å": 0.87, "the_cell's_moment_μB": 0, "highest_filled_orbital": {"eV": 0.09, "percent_on_the_guest": 7}, "lowest_empty_orbital": {"eV": 1.78, "percent_on_the_guest": 1}}, "-3": {"nearest_atoms_Å": {"Sb": [2.03, 2.04, 2.04], "Se": [3.09]}, "largest_move_of_a_host_atom_Å": 1.02, "the_cell's_moment_μB": 0, "highest_filled_orbital": {"eV": -0.02, "percent_on_the_guest": 2}, "lowest_empty_orbital": {"eV": 1.73, "percent_on_the_guest": 0}}}}, "DD-RSH-CAM": {"moments_and_shares": "Hirshfeld's and Voronoi's, in our DFT code", "by_charge": {"+3": {"nearest_atoms_Å": {"Se": [1.85, 1.86, 3.32], "Sb": [2.21]}, "largest_move_of_a_host_atom_Å": 0.68, "the_cell's_moment_μB": 0, "highest_filled_orbital": {"eV": -0.13, "percent_on_the_guest": 1}, "lowest_empty_orbital": {"eV": 0.79, "percent_on_the_guest": 10}}, "+1": {"nearest_atoms_Å": {"Se": [1.83, 1.87, 3.28], "Sb": [2.04]}, "largest_move_of_a_host_atom_Å": 0.87, "the_cell's_moment_μB": 0, "highest_filled_orbital": {"eV": -0.12, "percent_on_the_guest": 4}, "lowest_empty_orbital": {"eV": 1.6, "percent_on_the_guest": 3}}, "-1": {"nearest_atoms_Å": {"Se": [1.86], "Sb": [2.12, 2.35, 2.37]}, "largest_move_of_a_host_atom_Å": 0.86, "the_cell's_moment_μB": 0, "highest_filled_orbital": {"eV": 0.07, "percent_on_the_guest": 6}, "lowest_empty_orbital": {"eV": 1.69, "percent_on_the_guest": 1}}, "-3": {"nearest_atoms_Å": {"Sb": [2.03, 2.03, 2.03], "Se": [3.09]}, "largest_move_of_a_host_atom_Å": 1.01, "the_cell's_moment_μB": 0, "highest_filled_orbital": {"eV": -0.03, "percent_on_the_guest": 2}, "lowest_empty_orbital": {"eV": 1.67, "percent_on_the_guest": 0}}}}}, "structure": {"host": {"relaxed_in": "r²SCAN+rVV10", "relaxed_by": "our DFT code", "cell": {"a": 12.011, "b": 3.989, "c": 11.609}, "sites": [["Sb", "4c", 0.0304, 0.25, 0.171], ["Sb", "4c", 0.3552, 0.25, 0.9615], ["Se", "4c", 0.0531, 0.25, 0.6286], ["Se", "4c", 0.2104, 0.25, 0.3061], ["Se", "4c", 0.3721, 0.25, 0.5542]], "starting_structure": "a measured one from the Crystallography Open Database"}, "defect_in_r²SCAN+rVV10": {"supercell_vectors_Å": [[0.0, 0.0, -11.609], [0.0, -11.966, 0.0], [-12.011, 0.0, 0.0]], "the_16_nearest_atoms_from_the_guest_by_charge_Å": {"+3": [["Se", 0.14, 0.35, 1.82], ["Se", 1.54, 0.52, -0.95], ["Sb", -1.89, 0.48, -1.07], ["Se", -2.96, -1.41, 0.47], ["Sb", 2.83, -1.59, 0.76], ["Se", -0.95, -1.41, -3.01], ["Sb", 2.68, 2.52, 0.8], ["Sb", -1.3, -1.6, 3.18], ["Se", -2.89, 2.41, 0.53], ["Sb", -1.79, -3.46, -0.76], ["Se", -0.9, 2.44, -3.0], ["Se", -0.02, -3.53, 1.83], ["Se", 1.92, -3.51, -1.1], ["Sb", -1.27, 2.63, 3.35], ["Se", 3.86, 0.49, 2.65], ["Se", -4.17, 0.52, -2.43]], "-1": [["Se", 0.69, -0.04, -1.75], ["Sb", -2.1, -0.01, 0.39], ["Sb", 1.15, -1.82, 1.0], ["Sb", 1.15, 1.85, 0.98], ["Se", -1.15, 2.07, 2.2], ["Se", -1.15, -2.07, 2.22], ["Se", 2.1, 0.01, 2.84], ["Se", -2.79, 1.85, -1.62], ["Se", -2.8, -1.87, -1.61], ["Sb", -0.7, 1.98, -3.29], ["Sb", -0.7, -2.03, -3.27], ["Se", 0.22, 3.96, -0.97], ["Se", 4.09, 0.05, -0.12], ["Se", 0.22, -3.97, -0.97], ["Sb", -0.08, 0.03, 4.45], ["Sb", -2.15, 3.98, 0.05]], "-3": [["Sb", 1.14, -1.73, 0.0], ["Sb", -1.97, 0.02, -0.64], ["Sb", 1.23, 1.66, 0.02], ["Se", -1.98, -2.19, 0.91], ["Se", 1.03, 0.05, 2.94], ["Se", -2.0, 2.2, 0.93], ["Se", 3.01, -0.08, -0.9], ["Se", -0.06, -2.08, -2.37], ["Se", -0.02, 2.13, -2.34], ["Sb", 1.24, 0.02, -3.77], ["Se", -2.95, 0.04, 3.66], ["Se", 4.06, -1.98, 1.99], ["Se", 0.92, -3.94, 2.85], ["Se", 4.06, 2.02, 1.99], ["Se", 0.92, 4.0, 2.84], ["Sb", -2.81, 4.03, -1.0]]}}}, "notes": {"on all the methods": ["Charges from +3 to −3 were calculated, in a supercell of 60 atoms whose images lie 11.6 Å apart. There, at one mean-value k-point, away from Γ, VASP relaxed 228 defect structures with PBEsol, and then, with r²SCAN+rVV10, the best at each charge that the defect held. A relaxation stops, often at its first step in the second functional, once it is predicted to gain under 4 meV more in the first or 8 meV in the second (16 after its first step), and that gain is counted. One that runs out of steps may have up to 50 meV left. The size correction (after Kumagai and Oba) uses a static permittivity of 13 to 109 by axis. Of the structures in PBEsol, 144 began from random places, at charges of +3, +2, +1, 0, −1 and −3, and ten of these came to no usable end. An earlier best structure at each such charge was also relaxed further in PBEsol, towards a tolerance of 0.2 meV. Where PBEsol left other forms near the best there, the lowest few were relaxed in r²SCAN+rVV10 too. Last, eleven in PBEsol began from the best structure of a nearby charge. That stage, with its finds carried to nearby charges, lowered the first supercell's own state by 0.62 eV at +3 and 0.31 eV at +2. Since the first supercell's size can decide between close structures, one more of them, at a charge of +3, was relaxed in r²SCAN+rVV10 in a larger one too. No clearly lower state came of that.", "Only its likeliest places and some random ones were calculated, so a lower one may have been missed.", "A guest that takes a host atom's site, and leaves that atom between the others, can count as this defect too, but the search often misses such forms. The values aren't compared with those of the two as separate defects, which may cost less.", "Only the nearest neighbours are listed, so longer bonds may be left out.", "Every value leaves out spin–orbit coupling, which in r²SCAN+rVV10 narrows the host's gap by 0.09 eV (8%).", "The host was relaxed with its symmetry kept. On a coarser k-mesh that both codes took, VASP's gap with the supercell's PAW files differs from our DFT code's in HSE06 by −0.030 eV (−2.1%), and in DD-RSH-CAM by −0.054 eV (−4.0%). The conduction-band bottom is set by our DFT code's gap, so depths below it from VASP's cells would change by as much against VASP's own.", "DD-RSH-CAM's share of exact exchange comes from the electronic permittivity in r²SCAN, and wasn't made self-consistent. Fitted to the screening in the random-phase approximation on r²SCAN's bands, its inverse range is 1.19 Å⁻¹.", "The search can still miss a lower structure. In 91 settled defects of a random sample, twelve further random starting structures at each charge that they held lowered the least energy at some Fermi level by over 0.1 eV in 11, in r²SCAN's first supercell. The median of those falls was 0.4 eV (17% of the gap), and the largest 1.9 eV. Counting unstable charges too, 27 of 424 states fell by over 0.1 eV. This record's search had one more round than was tested there, and how often that still misses a structure wasn't measured.", "At a charge of +2, the search's last stage replaced its earlier state, for a gain of under 0.5 eV. That earlier state could still be the lower in a larger supercell or a hybrid.", "To scale any error here, 0.1 eV is 7.1% of this crystal's gap in HSE06. The tests and other runs of ours that the methods' notes cite mostly used earlier builds of the programs."], "on r²SCAN+rVV10": ["Aligned by the mean electrostatic potential, HSE06's valence-band top lies 0.21 eV below r²SCAN+rVV10's, and its conduction-band bottom 0.12 eV above r²SCAN+rVV10's, whose gap is 1.09 eV with the supercell's settings. Unless it is said below, a deep level stays put while those edges move, so its depth changes by that edge's shift.", "With r²SCAN+rVV10, VASP also relaxed the states that are stable or nearly so in a larger supercell, of 120 atoms whose images lie 16.7 Å apart, and corrected them likewise. That changed their energies by +0.17 eV at +3, +0.04 eV at +2, +0.02 eV at +1, −0.01 eV at 0, 0.00 eV at −1, +0.15 eV at −2 and +0.25 eV at −3. In that cell they and the perfect crystal were last relaxed with four k-points in place of one, which by itself changed their energies by up to 0.02 eV, except that a state with a trapped or a widely spread carrier kept one, and takes that change from a state without it. The results include those changes, while the structures and the relaxation that follows a capture are the first cell's. Any other charge takes the change of the nearest one that was repeated. Counting from the valence-band top, the first cell alone gave (+3/−1) at 0.41 eV; (−1/−3) at 0.88 eV. A still larger cell might move (−1/−3) by up to as much again, either way.", "The level (+3/−1) takes more than one electron at once (negative U), and there the charge +2 lies 0.10 eV higher, +1 lies 0.14 eV higher and 0 lies 0.20 eV higher. The level (−1/−3) takes more than one electron at once (negative U), and there the charge −2 lies 0.62 eV higher.", "At a charge of −3, it has 3 Sb at 2.07 Å, and 3 Sb atoms have moved 0.8 to 1.0 Å towards it. At a charge of −1, it has 1 Se at 1.88 Å and 1 Sb at 2.14 Å, and one Se atom has moved 0.9 Å away from it. At a charge of +3, it has 2 Se at 1.86 to 1.89 Å and 1 Sb at 2.23 Å.", "At a charge of +1 it or the atoms near it can rearrange, but the best such structure that was found misses being stable by 0.14 eV where it comes nearest: it has 2 Se at 1.86 Å and 1 Sb at 2.06 Å, and one Sb atom has moved 0.9 Å away from it.", "From its element at 0 K, whatever else that would form, it costs 1.03 eV less.", "At a charge of +3 the defect can capture an electron from the conduction-band bottom, which frees 0.95 eV. The atoms then move, by 4.9 amu^½ Å in mass-weighted distance, and give 0.16 eV to phonons. Of that relaxation, 0.03 eV is the correction for the cell's size, mostly for the ions' polarisation beyond it. The motion and its forces are only those within the cell. By the forces that set off that motion, the phonons' mean energy is 19 meV. Any error in HSE06's gap passes into these energies. This capture is at the level (+3/+2), 0.47 eV above the valence-band top and 0.95 eV below the conduction-band bottom. That isn't among the levels above, since the state at a charge of +2 misses being stable by 0.10 eV where it comes nearest. In that state, with one unpaired electron and 47% of the atoms' spin on one N, one Se and one Sb, it has 2 Se at 1.89 Å and 1 Sb at 2.21 Å. In our tests of an earlier version of this method in GaN, emission peaks were 0.15 to 0.9 eV too low, or 4 to 26% of its gap. In r²SCAN+rVV10 a larger supercell with four k-points makes the relaxation energy 56% higher. Neither cell's value is known to be right. This capture's own is the first cell's, so it and the distance, Huang–Rhys factor, barrier and emission that go with it can't be trusted. The zero-phonon line doesn't depend on it.", "The search stops at a charge of +3, though the defect may have more electrons to lose. So a level may be missing, and the formation energy too high where the Fermi level is low.", "N₂ is taken as no richer than at 1000 K and 1 bar, and all else is at 0 K.", "The chemical potentials rest on energies at 0 K in r²SCAN+rVV10, by our DFT code, of the elements, the host and any competing phases, each relaxed within its symmetry and searched for lower magnetic states in small cells. Those phases were picked from lists of known and predicted crystals by earlier calculations and learned potentials' estimates, so one may have been missed. Unmeasured cells that seem to be only the host with a little of the guest weren't counted."], "on HSE06": ["Our DFT code then relaxed the perfect cell and nine of the defect's structures in HSE06, on the same lattice but without dispersion forces. The perfect cell's atoms moved by up to 0.04 Å, which gained 0.14 eV, and the defect's structures were given the same moves beforehand. The valence-band top and the gap of 1.44 eV are HSE06's by our DFT code for the crystal's own cell, whose atoms were relaxed likewise, but on a k-mesh and with its symmetry kept. That widened the gap by 0.03 eV.", "At each structure's end our DFT code searched for a lower electronic state, with the net spin free. The atoms were held in that search, so it can miss a state that is lower only once they have moved. For the states that count it found none more than 0.03 eV lower.", "With r²SCAN+rVV10, VASP also relaxed the states that are stable or nearly so in a larger supercell, of 120 atoms whose images lie 16.7 Å apart, and corrected them likewise. That changed their energies by +0.17 eV at +3, +0.04 eV at +2, +0.02 eV at +1, −0.01 eV at 0, 0.00 eV at −1, +0.15 eV at −2 and +0.25 eV at −3. In that cell they and the perfect crystal were last relaxed with four k-points in place of one, which by itself changed their energies by up to 0.02 eV, except that a state with a trapped or a widely spread carrier kept one, and takes that change from a state without it. HSE06 wasn't run in that cell, and its energies at those charges are given the same changes. A still larger cell might move a level by up to as much again, either way. Any other charge takes the change of the nearest one that was repeated.", "It takes more than one electron at once (negative U), and there the charge +2 lies 0.13 eV higher. (+1/−1) lies 0.44 eV above the valence-band top and 1.01 eV below the conduction-band bottom. It takes more than one electron at once, but there the charge 0 lies 0.09 eV higher, so near that a negative U isn't shown. (−1/−3) lies 1.08 eV above the valence-band top and 0.37 eV below the conduction-band bottom. It takes more than one electron at once (negative U), and there the charge −2 lies 0.79 eV higher.", "Counting from the valence-band top, the study from r²SCAN+rVV10's energies, in HSE06's gap of 1.41 eV on r²SCAN's structure, has (+3/−1) at 0.37 eV; (−1/−3) at 1.01 eV.", "At a charge of −3, it has 3 Sb at 2.04 Å, and 3 Sb atoms have moved 0.9 to 1.0 Å towards it. At a charge of −1, it has 1 Se at 1.87 Å and 1 Sb at 2.12 Å, and one Se atom has moved 0.9 Å away from it. At a charge of +1, it has 2 Se at 1.83 to 1.87 Å and 1 Sb at 2.04 Å, and one Sb atom has moved 0.9 Å away from it. At a charge of +3, it has 2 Se at 1.85 Å and 1 Sb at 2.19 Å.", "The defect's own relaxation in HSE06 gained 0.07 eV at +3, 0.08 eV at +2, 0.04 eV at +1, 0.02 eV at 0, 0.02 eV at −1, 0.08 eV at −2 and 0.11 eV at −3.", "The following capture's numbers are only for information, and aren't settled, since one of its two states isn't counted as stable. At a charge of +1 the defect can capture an electron from the conduction-band bottom, which frees 0.91 eV. Of that relaxation, 0.08 eV is the correction for the cell's size, mostly for the ions' polarisation beyond it. The motion and its forces are only those within the cell. An atom moves by 1.5 Å or more, even to the nearest copy of the final structure. Any error in HSE06's gap passes into these energies. So this capture's relaxation probably includes a step from one well to another, which one pair of parabolas doesn't describe, and no phonon energy, Huang–Rhys factor, barrier or width is given. This capture is at the level (+1/0), 0.53 eV above the valence-band top and 0.91 eV below the conduction-band bottom. That isn't among the levels above, since the state at a charge of 0 misses being stable by 0.09 eV where it comes nearest. In that state, with one unpaired electron and 47% of the atoms' spin on one Se and one N, it has 1 Se at 1.82 Å and 1 Sb at 2.13 Å, and one Se atom has moved 0.9 Å away from it.", "The search stops at a charge of +3, though the defect may have more electrons to lose. So a level may be missing where the Fermi level is low."], "on DD-RSH-CAM": ["Our DFT code then relaxed the perfect cell and nine of the defect's structures in DD-RSH-CAM, on the same lattice but without dispersion forces. The perfect cell's atoms moved by up to 0.03 Å, which gained 0.07 eV, and the defect's structures were given the same moves beforehand. The valence-band top and the gap of 1.37 eV are DD-RSH-CAM's by our DFT code for the crystal's own cell, whose atoms were relaxed likewise, but on a k-mesh and with its symmetry kept. That widened the gap by 0.02 eV. DD-RSH-CAM's share of exact exchange falls from 100% at short range to 7% at long range, which is the inverse of the crystal's electronic permittivity, and is half way between at 0.4 Å.", "At each structure's end our DFT code searched for a lower electronic state, with the net spin free. The atoms were held in that search, so it can miss a state that is lower only once they have moved. For the states that count it found none more than 0.03 eV lower.", "With r²SCAN+rVV10, VASP also relaxed the states that are stable or nearly so in a larger supercell, of 120 atoms whose images lie 16.7 Å apart, and corrected them likewise. That changed their energies by +0.17 eV at +3, +0.04 eV at +2, +0.02 eV at +1, −0.01 eV at 0, 0.00 eV at −1, +0.15 eV at −2 and +0.25 eV at −3. In that cell they and the perfect crystal were last relaxed with four k-points in place of one, which by itself changed their energies by up to 0.02 eV, except that a state with a trapped or a widely spread carrier kept one, and takes that change from a state without it. DD-RSH-CAM wasn't run in that cell, and its energies at those charges are given the same changes. A still larger cell might move a level by up to as much again, either way. Any other charge takes the change of the nearest one that was repeated.", "As the Fermi level rises through the gap, the defect's charge goes from +3 to +1, then −1, then −3. (+3/+1) lies 0.34 eV above the valence-band top and 1.04 eV below the conduction-band bottom. It takes more than one electron at once, but there the charge +2 lies 0.09 eV higher, so near that a negative U isn't shown. (+1/−1) lies 0.39 eV above the valence-band top and 0.99 eV below the conduction-band bottom. It takes more than one electron at once, but there the charge 0 lies 0.06 eV higher, so near that a negative U isn't shown. (−1/−3) lies 1.04 eV above the valence-band top and 0.33 eV below the conduction-band bottom. It takes more than one electron at once (negative U), and there the charge −2 lies 0.67 eV higher.", "Counting from the valence-band top, the study from r²SCAN+rVV10's energies, in HSE06's gap of 1.4 eV, has (+3/−1) at 0.37 eV; (−1/−3) at 1.01 eV. That puts (+3/−1) 1.04 eV and (−1/−3) 0.41 eV below HSE06's conduction-band bottom.", "At a charge of −3, it has 3 Sb at 2.03 Å, and 3 Sb atoms have moved 0.9 to 1.0 Å towards it. At a charge of −1, it has 1 Se at 1.86 Å and 1 Sb at 2.12 Å, and one Se atom has moved 0.9 Å away from it. At a charge of +1, it has 2 Se at 1.83 to 1.87 Å and 1 Sb at 2.04 Å, and one Sb atom has moved 0.9 Å away from it. At a charge of +3, it has 2 Se at 1.86 Å and 1 Sb at 2.21 Å.", "The defect's own relaxation in DD-RSH-CAM gained 0.06 eV at +3, 0.06 eV at +2, 0.03 eV at +1, 0.02 eV at 0, 0.02 eV at −1, 0.08 eV at −2 and 0.08 eV at −3.", "The following capture's numbers are only for information, and aren't settled, since one of its two states isn't counted as stable. At a charge of +1 the defect can capture an electron from the conduction-band bottom, which frees 0.92 eV. Of that relaxation, 0.08 eV is the correction for the cell's size, mostly for the ions' polarisation beyond it. The motion and its forces are only those within the cell. An atom moves by 1.5 Å or more, even to the nearest copy of the final structure. Any error in DD-RSH-CAM's gap passes into these energies. So this capture's relaxation probably includes a step from one well to another, which one pair of parabolas doesn't describe, and no phonon energy, Huang–Rhys factor, barrier or width is given. This capture is at the level (+1/0), 0.45 eV above the valence-band top and 0.92 eV below the conduction-band bottom. That isn't among the levels above, since the state at a charge of 0 misses being stable by 0.06 eV where it comes nearest. In that state, with one unpaired electron and 47% of the atoms' spin on one Se and one N, it has 1 Se at 1.82 Å and 1 Sb at 2.13 Å, and one Se atom has moved 0.9 Å away from it.", "The search stops at a charge of +3, though the defect may have more electrons to lose. So a level may be missing where the Fermi level is low."]}, "run_times": ["HSE06 single point, with a search for lower states, in our DFT code, 2 runs (60 to 61 atoms): 922 to 2,439 s each on 8 vCPUs (Intel Xeon).", "HSE06 relaxation, with a search for lower states, in our DFT code, 11 runs (60 to 61 atoms): 740 to 7,374 s each on 8 vCPUs (AMD EPYC, Intel Xeon).", "HSE06 band edges of the host in our DFT code, 2 runs (20 atoms): 64 to 227 s each on 16 vCPUs (Intel Xeon).", "HSE06 relaxation of the host's own cell in our DFT code (20 atoms): 90 s on 8 vCPUs (AMD EPYC).", "DD-RSH-CAM single point, with a search for lower states, in our DFT code, 2 runs (60 to 61 atoms): 1,069 to 1,187 s each on 8 vCPUs (AMD EPYC, Intel Xeon).", "DD-RSH-CAM relaxation, with a search for lower states, in our DFT code, 11 runs (60 to 61 atoms): 754 to 9,838 s each on 8 vCPUs (AMD EPYC, Intel Xeon).", "DD-RSH-CAM band edges of the host in our DFT code, 2 runs (20 atoms): 96 to 157 s each on 16 vCPUs (Intel Xeon).", "DD-RSH-CAM relaxation of the host's own cell in our DFT code (20 atoms): 147 s on 8 vCPUs (AMD EPYC).", "HSE06 single point of a reference in our DFT code (2 atoms): 8 s on 8 vCPUs (AMD EPYC).", "r²SCAN+rVV10 single point, with a search for lower states, in our DFT code, 4 runs (60 to 61 atoms): 146 to 186 s each on 8 vCPUs (AMD EPYC, Intel Xeon).", "r²SCAN+rVV10 single point of a reference in our DFT code (2 atoms): 3 s on 8 vCPUs (AMD EPYC)."]}